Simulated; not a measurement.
{"material": "amorphous Hf₀.₈P₀.₂O₁.₈N₀.₂ on monolayer MoS₂", "family": "amorphous insulators on monolayer channels", "design": {"channel": "MoS2", "host": "Hf", "guest": "P", "share": 0.2, "nitrogen": 0.1}, "what": "one periodic stack of amorphous Hf₀.₈P₀.₂O₁.₈N₀.₂ and monolayer MoS₂, with two interfaces", "formula": "Hf30Mo12H8N8O72P8S24", "method": "A stack is periodic, with one perfect trigonal prismatic sheet of 12 formula units between the two faces of a film of the insulator. The film was melted and quenched alone by the learned potential PET-MAD, with every mass set to 25 u, and four hydrogens on each face, which extra anions balance (two H₂O in an oxide). Restraints kept it within 21 Å, the anions apart, and each hydrogen on an anion near its face. That potential, with D3's dispersion, laid the sheet on the film and set the stack's height. Then r²SCAN+rVV10 relaxed its atoms for up to about eight steps at Γ, and r²SCAN at one other k-point lined up the sheet and the film's middle by the potentials at their atoms. The insulator's edges are medians over 6 cells of the glass alone, which PET-MAD quenched and r²SCAN relaxed. They are from PBE0 with 1/ε∞ of exact exchange, in one snapshot of PET-MAD's zero-point and 300 K vibrations. The sheet is cut from the 2H crystal, as r²SCAN+rVV10 relaxes that. Its edges are the free sheet's in HSE06, each moved as spin–orbit coupling moves r²SCAN's. The code is our DFT code, but for the crystal, the spin–orbit shifts and the glass's ε∞, which are VASP's.", "check_against_measurements": {"summary": "This method failed its check, against 20 barriers for holes by photoemission on MoS₂ and WS₂ of one or more layers. A change of insulator was 1.31 eV off (root mean square), where 0.5 was allowed and predicting no change gives 1.28. The values were 1.0 eV off, and the worst, one each of TiO₂ and ZnO, 2.5 eV. Three changes of channel on silica were 0.95 eV off, against 0.57. Six conduction edges by internal photoemission were from 0.4 eV too low to 1.4 eV too high. These figures are from before hydrogen was tethered to the anions in the melt. The channel's gap, which the barrier for electrons subtracts, is unchecked, as are the density, the permittivity and the bonds.", "properties": {}}, "caveats": ["The barriers rest on the dipoles of the film's faces, which the potential and the assumed amount of hydrogen set, and the standard errors leave that out. The potential feels no long-range field, and nothing keeps a film unpolarised. So a stack's barriers are for the film's middle, between faces whose own can differ by 2 eV. An insulator that is grown on a sheet may meet it quite differently, and its screening of the sheet's gap isn't included.", "A stack has a gap if r²SCAN gives it over 0.3 eV at its one k-point. The others are averaged in, and the mean is unsound if they are the majority.", "By our own rule, a cell is partly crystallised if its cations' strongest Bragg peak is over half a perfect crystal's. Glassy ones have 0.15 to 0.4 of it, and some lie between.", "The hybrid's gaps of these glasses can miss those of real films by about 2 eV either way. Silica's is 9.9 eV against a measured 8.9 (Afanas'ev and Stesmans, 2000).", "The quick quench leaves defects in some films, such as molecules of water, or silicon with under four anions."], "against_photoemission": "This very pair wasn't compared. In the check's HfO₂ on multilayer MoS₂, the barrier for holes is 0.19 eV above the median of 2 series of measurements (whose values span 0.2 eV). Nitrogen moves the valence edge, and this design may miss by another amount.", "this_stack": {"electron_barrier_ev": 1.532, "hole_barrier_ev": 2.328, "r2scan_gap_at_one_k_point_ev": 0.094}, "mean_of_all_stacks": {"electron_barrier_ev": 2.247, "hole_barrier_ev": 1.617, "percent_with_a_gap": 81.25}, "partly_crystallised": false, "strongest_bragg_peak_of_the_cations": 0.366, "closest_pair_across_without_hydrogen": {"atoms": "S–N", "angstrom": 3.0}, "hydrogens_on_no_anion": 0, "oxygens_with_two_or_more_hydrogens": 0, "quench_ps": 14.1, "structure_from_learned_potential": {"lattice_angstrom": [[11.0, 0.0, 0.0], [-5.5, 9.526, 0.0], [0.0, 0.0, 27.061]], "sites_fractional": [["Mo", 0.1677, 0.6662, 0.0588], ["S", 0.8353, 0.3343, 0.0018], ["S", 0.8357, 0.3338, 0.1167], ["Mo", 0.3343, 0.0001, 0.0595], ["S", 0.0006, 0.6677, 0.0023], ["S", 0.0022, 0.6675, 0.1166], ["Mo", 0.1682, 0.1672, 0.0596], ["S", 0.8322, 0.8326, 0.0028], ["S", 0.8348, 0.8342, 0.1173], ["Mo", 0.3345, 0.4999, 0.0592], ["S", 0.002, 0.1664, 0.0018], ["S", 0.0019, 0.1679, 0.1169], ["Mo", 0.5005, 0.8323, 0.0588], ["S", 0.1682, 0.4997, 0.0015], ["S", 0.1678, 0.5004, 0.1163], ["Mo", 0.5011, 0.3341, 0.0598], ["S", 0.1693, 0.0018, 0.0025], ["S", 0.1682, 0.0009, 0.1171], ["Mo", 0.6678, 0.667, 0.06], ["S", 0.3351, 0.3333, 0.0021], ["S", 0.3345, 0.3344, 0.1169], ["Mo", 0.8361, 0.0002, 0.0594], ["S", 0.5018, 0.666, 0.0018], ["S", 0.5003, 0.6669, 0.1168], ["Mo", 0.6686, 0.1678, 0.0591], ["S", 0.3343, 0.8338, 0.0015], ["S", 0.3331, 0.8321, 0.1163], ["Mo", 0.8346, 0.5003, 0.0597], ["S", 0.5014, 0.1679, 0.0022], ["S", 0.5016, 0.1671, 0.1169], ["Mo", 0.0009, 0.8346, 0.0596], ["S", 0.6676, 0.5005, 0.0025], ["S", 0.6682, 0.5006, 0.1174], ["Mo", 0.0019, 0.3333, 0.059], ["S", 0.6689, 0.0005, 0.0019], ["S", 0.6685, 0.0003, 0.1157], ["O", 0.1196, 0.4701, 0.4358], ["P", 0.8777, 0.4195, 0.594], ["O", 0.5123, 0.0063, 0.4252], ["P", 0.6632, 0.6022, 0.4199], ["N", 0.5509, 0.2497, 0.248], ["Hf", 0.0241, 0.9601, 0.7972], ["O", 0.214, 0.5225, 0.7053], ["O", 0.349, 0.0509, 0.5224], ["O", 0.3157, 0.7747, 0.627], ["O", 0.0886, 0.8182, 0.5515], ["Hf", 0.0301, 0.2888, 0.3908], ["O", 0.9635, 0.4616, 0.3627], ["O", 0.107, 0.3016, 0.5082], ["O", 0.7283, 0.8967, 0.6752], ["O", 0.9954, 0.7518, 0.4052], ["O", 0.9024, 0.6115, 0.8895], ["P", 0.2115, 0.569, 0.8081], ["Hf", 0.3215, 0.4314, 0.6754], ["Hf", 0.6582, 0.6917, 0.665], ["O", 0.5647, 0.2842, 0.4315], ["O", 0.6564, 0.1125, 0.5105], ["O", 0.8533, 0.0171, 0.5739], ["O", 0.7363, 0.6565, 0.7276], ["Hf", 0.9685, 0.9022, 0.5879], ["O", 0.0217, 0.9564, 0.7225], ["O", 0.3977, 0.0991, 0.6253], ["Hf", 0.9972, 0.4234, 0.5028], ["Hf", 0.6554, 0.439, 0.7438], ["Hf", 0.1241, 0.1283, 0.4827], ["P", 0.3125, 0.2153, 0.7654], ["P", 0.8449, 0.0429, 0.3209], ["Hf", 0.5281, 0.1935, 0.4998], ["O", 0.957, 0.1991, 0.3238], ["O", 0.7372, 0.4403, 0.8086], ["P", 0.5395, 0.2202, 0.3066], ["O", 0.3751, 0.6873, 0.4536], ["Hf", 0.884, 0.0639, 0.7026], ["O", 0.2614, 0.0792, 0.4005], ["O", 0.8884, 0.0301, 0.7817], ["O", 0.4474, 0.645, 0.6645], ["O", 0.4734, 0.9596, 0.7135], ["O", 0.0346, 0.0939, 0.6457], ["O", 0.0126, 0.914, 0.4734], ["N", 0.9954, 0.8947, 0.9162], ["O", 0.2482, 0.7738, 0.3609], ["Hf", 0.933, 0.5791, 0.8236], ["Hf", 0.2877, 0.9184, 0.5815], ["Hf", 0.5583, 0.9453, 0.2828], ["Hf", 0.7749, 0.3884, 0.3954], ["O", 0.8282, 0.7452, 0.5432], ["O", 0.1281, 0.7101, 0.7058], ["O", 0.8392, 0.2598, 0.432], ["O", 0.7289, 0.3454, 0.6165], ["O", 0.5011, 0.5221, 0.4226], ["O", 0.1329, 0.9072, 0.6359], ["Hf", 0.6607, 0.9413, 0.5462], ["O", 0.6224, 0.5383, 0.6113], ["O", 0.5543, 0.3515, 0.5458], ["O", 0.7295, 0.103, 0.7355], ["Hf", 0.6205, 0.583, 0.5421], ["N", 0.9226, 0.3141, 0.5701], ["O", 0.711, 0.5317, 0.3823], ["Hf", 0.0096, 0.461, 0.7035], ["Hf", 0.7057, 0.0456, 0.4361], ["Hf", 0.9376, 0.9007, 0.4016], ["N", 0.2011, 0.5792, 0.5248], ["N", 0.9933, 0.9282, 0.8775], ["O", 0.0483, 0.5003, 0.7826], ["Hf", 0.2984, 0.4728, 0.4679], ["Hf", 0.0918, 0.6355, 0.4009], ["Hf", 0.3238, 0.7464, 0.7027], ["O", 0.7249, 0.0112, 0.3597], ["O", 0.7183, 0.5922, 0.4719], ["O", 0.5874, 0.7468, 0.5797], ["N", 0.4045, 0.8301, 0.5368], ["O", 0.454, 0.328, 0.783], ["Hf", 0.0537, 0.2364, 0.5884], ["O", 0.2377, 0.2706, 0.7292], ["O", 0.3196, 0.2765, 0.6314], ["O", 0.5154, 0.4356, 0.6891], ["O", 0.9226, 0.528, 0.456], ["O", 0.9817, 0.5153, 0.6335], ["O", 0.3233, 0.2839, 0.472], ["N", 0.9759, 0.1024, 0.4252], ["O", 0.9837, 0.7616, 0.7875], ["O", 0.2086, 0.1363, 0.8081], ["Hf", 0.9597, 0.7384, 0.7052], ["O", 0.4231, 0.5355, 0.5287], ["O", 0.2211, 0.435, 0.6111], ["O", 0.5441, 0.0898, 0.7932], ["O", 0.459, 0.2863, 0.331], ["O", 0.7667, 0.0062, 0.2717], ["O", 0.6042, 0.2359, 0.7152], ["Hf", 0.3568, 0.9699, 0.3808], ["N", 0.4665, 0.0538, 0.3166], ["O", 0.8619, 0.5197, 0.72], ["P", 0.5881, 0.0967, 0.7368], ["O", 0.4527, 0.7533, 0.3031], ["O", 0.8913, 0.5129, 0.5475], ["Hf", 0.2195, 0.0912, 0.668], ["O", 0.7306, 0.7585, 0.4069], ["O", 0.9121, 0.9518, 0.331], ["Hf", 0.3864, 0.291, 0.3995], ["O", 0.317, 0.1009, 0.7334], ["O", 0.5163, 0.9689, 0.2167], ["O", 0.1468, 0.6372, 0.8522], ["O", 0.1985, 0.7664, 0.4664], ["O", 0.1132, 0.0979, 0.5558], ["O", 0.8652, 0.7613, 0.6441], ["O", 0.3102, 0.7068, 0.7782], ["O", 0.2389, 0.3526, 0.3932], ["O", 0.9602, 0.2681, 0.6826], ["Hf", 0.3618, 0.6447, 0.5843], ["P", 0.3004, 0.7262, 0.4944], ["O", 0.6931, 0.9003, 0.4811], ["Hf", 0.5296, 0.3183, 0.6222], ["O", 0.686, 0.2889, 0.3326], ["Hf", 0.9586, 0.7148, 0.495], ["H", 0.5877, 0.3464, 0.2335], ["H", 0.5566, 0.9679, 0.1848], ["H", 0.5326, 0.1733, 0.2232], ["H", 0.3611, 0.7123, 0.3182], ["H", 0.918, 0.6246, 0.9248], ["H", 0.5845, 0.1816, 0.8086], ["H", 0.8205, 0.0465, 0.7983], ["H", 0.1907, 0.661, 0.8845]]}, "structure_after_r2scan": {"lattice_angstrom": [[11.0, 0.0, 0.0], [-5.5, 9.526, 0.0], [0.0, 0.0, 27.061]], "sites_fractional": [["Mo", 0.1328, 0.6887, 0.0645], ["S", 0.799, 0.3553, 0.0072], ["S", 0.7991, 0.3552, 0.1225], ["Mo", 0.2991, 0.0222, 0.0647], ["S", 0.9653, 0.6894, 0.0076], ["S", 0.9662, 0.6891, 0.1221], ["Mo", 0.1328, 0.1891, 0.0651], ["S", 0.798, 0.8553, 0.0077], ["S", 0.7994, 0.8557, 0.1229], ["Mo", 0.2993, 0.5225, 0.0648], ["S", 0.966, 0.1883, 0.0073], ["S", 0.9661, 0.1891, 0.1225], ["Mo", 0.4654, 0.855, 0.0646], ["S", 0.1326, 0.5219, 0.0069], ["S", 0.1324, 0.5222, 0.1222], ["Mo", 0.4658, 0.3554, 0.065], ["S", 0.1329, 0.0231, 0.0075], ["S", 0.1327, 0.0223, 0.1225], ["Mo", 0.6326, 0.6893, 0.0653], ["S", 0.2994, 0.3555, 0.0074], ["S", 0.2992, 0.356, 0.1225], ["Mo", 0.7996, 0.0218, 0.0651], ["S", 0.4662, 0.6887, 0.0072], ["S", 0.4655, 0.6887, 0.1225], ["Mo", 0.6325, 0.1891, 0.0648], ["S", 0.299, 0.8555, 0.0068], ["S", 0.2983, 0.8551, 0.122], ["Mo", 0.7989, 0.5214, 0.065], ["S", 0.466, 0.1891, 0.0073], ["S", 0.4657, 0.1883, 0.1226], ["Mo", 0.9656, 0.8565, 0.0648], ["S", 0.6325, 0.5224, 0.0075], ["S", 0.6327, 0.522, 0.1226], ["Mo", 0.9657, 0.3554, 0.0647], ["S", 0.6329, 0.0223, 0.0074], ["S", 0.6325, 0.0223, 0.1223], ["O", 0.1503, 0.4722, 0.4302], ["P", 0.8997, 0.4052, 0.5886], ["O", 0.5065, 0.9999, 0.4356], ["P", 0.6772, 0.581, 0.4185], ["N", 0.5674, 0.1849, 0.2536], ["Hf", 0.0357, 0.9748, 0.799], ["O", 0.2178, 0.5264, 0.701], ["O", 0.3344, 0.0337, 0.5076], ["O", 0.3059, 0.7601, 0.6176], ["O", 0.0956, 0.7929, 0.5468], ["Hf", 0.0523, 0.2763, 0.3897], ["O", 0.9692, 0.4202, 0.3624], ["O", 0.138, 0.2951, 0.5022], ["O", 0.7339, 0.9008, 0.6721], ["O", 0.0142, 0.7462, 0.4093], ["O", 0.9243, 0.6174, 0.8922], ["P", 0.2242, 0.596, 0.8029], ["Hf", 0.3304, 0.4365, 0.6764], ["Hf", 0.6586, 0.6973, 0.6607], ["O", 0.5726, 0.2881, 0.4306], ["O", 0.6681, 0.1089, 0.5173], ["O", 0.8783, 0.005, 0.5712], ["O", 0.7587, 0.6809, 0.7248], ["Hf", 0.9781, 0.8861, 0.5776], ["O", 0.0223, 0.9668, 0.7171], ["O", 0.4441, 0.0856, 0.6024], ["Hf", 0.0218, 0.411, 0.4965], ["Hf", 0.6652, 0.4668, 0.7402], ["Hf", 0.1622, 0.108, 0.478], ["P", 0.3213, 0.2178, 0.7662], ["P", 0.8477, 0.0288, 0.3238], ["Hf", 0.5331, 0.1716, 0.4927], ["O", 0.9719, 0.1789, 0.3235], ["O", 0.756, 0.4844, 0.803], ["P", 0.544, 0.1838, 0.3133], ["O", 0.4143, 0.6846, 0.4502], ["Hf", 0.8855, 0.0732, 0.7008], ["O", 0.2664, 0.0666, 0.4079], ["O", 0.9009, 0.0491, 0.7771], ["O", 0.4457, 0.6553, 0.6572], ["O", 0.4588, 0.9662, 0.6995], ["O", 0.0628, 0.1449, 0.648], ["O", 0.0054, 0.8935, 0.4789], ["N", 0.9724, 0.8979, 0.914], ["O", 0.2443, 0.7513, 0.3565], ["Hf", 0.9504, 0.6067, 0.824], ["Hf", 0.2981, 0.9073, 0.5706], ["Hf", 0.5484, 0.9213, 0.2897], ["Hf", 0.7792, 0.3502, 0.4014], ["O", 0.8313, 0.7103, 0.5432], ["O", 0.1283, 0.7158, 0.6982], ["O", 0.8945, 0.2569, 0.4425], ["O", 0.7537, 0.3276, 0.612], ["O", 0.5154, 0.5085, 0.4176], ["O", 0.1557, 0.9326, 0.6274], ["Hf", 0.6806, 0.9391, 0.5468], ["O", 0.62, 0.5098, 0.6173], ["O", 0.5725, 0.3352, 0.5435], ["O", 0.7127, 0.0988, 0.7211], ["Hf", 0.63, 0.5488, 0.5446], ["N", 0.9491, 0.3036, 0.5649], ["O", 0.7301, 0.5136, 0.3821], ["Hf", 0.0132, 0.4738, 0.7011], ["Hf", 0.7113, 0.0555, 0.4394], ["Hf", 0.9454, 0.889, 0.403], ["N", 0.2274, 0.5751, 0.5177], ["N", 0.9949, 0.9265, 0.8731], ["O", 0.0585, 0.5275, 0.7804], ["Hf", 0.325, 0.4666, 0.4641], ["Hf", 0.0887, 0.6059, 0.3941], ["Hf", 0.3239, 0.7492, 0.693], ["O", 0.744, 0.0152, 0.3668], ["O", 0.7231, 0.5644, 0.4717], ["O", 0.6057, 0.7396, 0.5816], ["N", 0.4266, 0.8264, 0.5317], ["O", 0.4729, 0.3188, 0.7792], ["Hf", 0.0858, 0.2348, 0.5786], ["O", 0.2515, 0.2817, 0.7322], ["O", 0.3646, 0.271, 0.6448], ["O", 0.5197, 0.5089, 0.7055], ["O", 0.9419, 0.5154, 0.4531], ["O", 0.0045, 0.5046, 0.6269], ["O", 0.3517, 0.2839, 0.4699], ["N", 0.0133, 0.0929, 0.4227], ["O", 0.9914, 0.7742, 0.7834], ["O", 0.2242, 0.1516, 0.8111], ["Hf", 0.961, 0.7495, 0.7025], ["O", 0.4482, 0.5304, 0.5266], ["O", 0.2517, 0.4245, 0.6055], ["O", 0.5407, 0.0977, 0.7791], ["O", 0.46, 0.2575, 0.3277], ["O", 0.7572, 0.9929, 0.2773], ["O", 0.5921, 0.2403, 0.6991], ["Hf", 0.3381, 0.9304, 0.394], ["N", 0.4647, 0.024, 0.3313], ["O", 0.8547, 0.5212, 0.7081], ["P", 0.5775, 0.1013, 0.7227], ["O", 0.4865, 0.7449, 0.3226], ["O", 0.9052, 0.4933, 0.5419], ["Hf", 0.2032, 0.0896, 0.6716], ["O", 0.7411, 0.7385, 0.4097], ["O", 0.9015, 0.9259, 0.3325], ["Hf", 0.4027, 0.2827, 0.3958], ["O", 0.3079, 0.0935, 0.7348], ["O", 0.4625, 0.8842, 0.227], ["O", 0.1761, 0.6786, 0.8463], ["O", 0.2372, 0.7653, 0.4565], ["O", 0.1375, 0.0897, 0.5533], ["O", 0.875, 0.7708, 0.6388], ["O", 0.3199, 0.7251, 0.7695], ["O", 0.2609, 0.3486, 0.3909], ["O", 0.9563, 0.2796, 0.6958], ["Hf", 0.3801, 0.6409, 0.5801], ["P", 0.3313, 0.7216, 0.4877], ["O", 0.7149, 0.9084, 0.4817], ["Hf", 0.5501, 0.2841, 0.6182], ["O", 0.6929, 0.27, 0.3348], ["Hf", 0.96, 0.6908, 0.491], ["H", 0.6202, 0.2782, 0.2368], ["H", 0.488, 0.9016, 0.1926], ["H", 0.4895, 0.1125, 0.2326], ["H", 0.3892, 0.6841, 0.3307], ["H", 0.9376, 0.6444, 0.9267], ["H", 0.5487, 0.1834, 0.7922], ["H", 0.8435, 0.0662, 0.7997], ["H", 0.2121, 0.6876, 0.8794]]}, "definitions": "The barrier for holes is the channel's valence edge less the insulator's, and that for electrons is the insulator's conduction edge less the channel's. By our own rule, the glass's valence edge passes over one filled level for every 20 anions, which in oxides usually puts it 0.2 to 0.7 eV under the highest, and with nitrogen can put it further. Its conduction edge passes over up to as many empty levels that are spread over fewer than ten atoms.", "run_times": ["r²SCAN and HSE06 on the channel in our DFT code, 2 runs (3 to 12 atoms): 8 to 30 s each on 16 vCPUs (AMD EPYC, Intel Xeon).", "melt, quench and vibrations of the glass with PET-MAD, 6 runs (105 atoms): 2,264 to 3,047 s each on 4 vCPUs (AMD EPYC).", "r²SCAN relaxation of the glass in our DFT code, 6 runs (105 atoms): 192 to 1,246 s each on 16 vCPUs (AMD EPYC, Intel Xeon).", "levels of the glass in our DFT code, once with HSE06 and twice with dielectric-dependent PBE0, 6 runs (105 atoms): 442 to 782 s each on 16 vCPUs (AMD EPYC).", "melt and quench of the film with PET-MAD, 16 runs (126 atoms): 1,918 to 2,614 s each on 4 vCPUs (AMD EPYC).", "relaxation of the sheet on the film with PET-MAD and D3, 16 runs (162 atoms): 394 to 1,033 s each on 4 vCPUs (AMD EPYC, Intel Xeon).", "r²SCAN+rVV10 relaxation of the stack in our DFT code, 16 runs (162 atoms): 95 to 273 s each on 16 vCPUs (AMD EPYC)."]}